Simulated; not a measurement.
{"material": "amorphous Si₈₄B₁₆ oxynitride with 74% N", "family": "silicate glasses and oxynitrides", "design": {"base": "Si", "second": "B", "second_percent": 16, "third": null, "third_percent": 0, "fourth": null, "fourth_percent": 0, "nitrogen": 74}, "nominal_atomic_percent": {"B": 6.66, "N": 43.19, "O": 15.17, "Si": 34.98}, "method": "One cell of this glass, which learned potentials quenched from the melt and DFT then relaxed. One cell's values scatter about the glass's. Springs kept the hot anions from pairing. So fast a quench leaves more disorder than a real glass has, and the composition may really crystallise or unmix. VASP then calculated the cells in r²SCAN+rVV10 at one k-point, without spin. A learned potential proposes how the ions follow a strain or a field, and directions in which it slides are pinned. That can leave one cell's modulus a fifth too high. The moduli are Voigt's averages, an upper bound. Neighbours are counted within 1.32 times the cation's usual distance to its three nearest anions, and their means are over the cations. The mean bond length averages each kind of bond's median. The formation energy is from the elements' crystals and molecules, with no correction. The electrons' responses are plain r²SCAN's. The spectrum is of independent electrons on a finer mesh, with the empty bands raised by HSE06's shift. Tauc's line is fitted where α is 30,000 to 200,000 per cm, and no gap is given where it ends well below the cells' lowest transitions. The index is at 633 nm, from ε∞ in a finite field, with that spectrum's dispersion.", "check_against_measurements": {"summary": "Against measurements on dense films and bulk glasses of oxides and oxynitrides, this method's mean error, and its root-mean-square error in a change, were: density 1% low and 5% (45 cases); Young's modulus 18% low and 21% (29 cases); index 1% high and 3% (34 cases); dielectric constant κ 3% low and 37% (76 cases); Tauc gap 13% low and 23% (31 cases, and 1 with no value). Over amorphous materials of all sorts, they were 1% high and 2% for 50 bond lengths, and 1% high and 13% for 53 coordination numbers. No formation energy or thermal conductivity was compared.", "properties": {"density": {"bar": "met", "least_change_taken_as_resolved": "12%"}, "Young's modulus": {"bar": "missed, with an error in a change of 21% (23% among films), against a bar of 11% and 64% for predicting no change", "least_change_taken_as_resolved": "26%"}, "refractive index": {"bar": "missed, with an error in a change of 4.1% among films, against a bar of 3.5% and 19% for predicting no change", "least_change_taken_as_resolved": "7%"}, "dielectric constant κ": {"bar": "missed, with an error in a change of 37% (45% among films), against a bar of 15% and 90% for predicting no change", "least_change_taken_as_resolved": "57%"}, "Tauc gap": {"bar": "missed, with an error in a change of 23%, against a bar of 9% and 39% for predicting no change", "least_change_taken_as_resolved": "26%"}, "mean bond length": {"bar": "missed, with an error in a change of 2.7% among films, against a bar of 2% and 22% for predicting no change", "least_change_taken_as_resolved": "4%"}, "mean coordination number": {"bar": "missed, with an error in a change of 13% (15% among films), against a bar of 10% and 69% for predicting no change", "least_change_taken_as_resolved": "17%"}}}, "atoms_in_the_cell": {"B": 7, "N": 45, "O": 15, "Si": 36}, "density_g_per_cm3": 2.615, "youngs_modulus_gpa": 163.287, "mean_coordination": 3.791, "mean_bond_length_angstrom": 1.685, "formation_energy_ev_per_atom": -1.393, "bulk_modulus_gpa": 114.182, "shear_modulus_gpa": 64.711, "failures": [], "structure_from_the_learned_potential": {"cubic_cell_side_angstrom": 10.771, "positions_angstrom": {"B": [[5.558, 9.079, 5.028], [7.599, 7.289, 8.731], [2.906, 6.555, 6.733], [8.846, 5.292, 1.784], [7.197, 2.41, 1.406], [9.664, 8.138, 7.157], [0.439, 9.798, 7.089]], "N": [[10.292, 9.128, 7.887], [3.205, 0.311, 2.614], [3.423, 6.74, 0.567], [2.432, 2.786, 8.688], [2.662, 9.444, 0.976], [9.062, 4.453, 2.949], [8.156, 0.676, 4.865], [6.086, 3.735, 9.306], [1.572, 9.381, 4.159], [8.423, 4.717, 8.407], [3.745, 6.202, 5.601], [7.946, 2.273, 0.134], [6.286, 5.577, 6.657], [9.96, 2.425, 6.707], [8.237, 6.619, 1.949], [3.741, 1.044, 10.36], [4.386, 9.888, 5.475], [1.685, 5.206, 9.673], [9.206, 8.985, 3.828], [2.072, 2.915, 3.057], [10.315, 2.245, 4.297], [10.425, 7.717, 5.797], [1.546, 6.288, 7.002], [3.663, 8.05, 3.093], [10.653, 10.519, 5.838], [4.162, 1.4, 7.322], [1.64, 2.857, 0.193], [1.692, 6.249, 4.069], [1.813, 3.33, 6.113], [3.883, 4.021, 0.144], [8.12, 6.398, 4.684], [10.333, 2.608, 1.536], [1.883, 7.996, 9.364], [9.196, 4.837, 0.425], [10.264, 3.11, 9.384], [7.733, 2.162, 2.734], [8.278, 7.537, 7.449], [2.838, 1.022, 5.191], [3.779, 7.328, 7.63], [8.179, 7.167, 10.081], [5.942, 7.942, 1.388], [1.949, 9.632, 7.026], [6.017, 7.961, 5.796], [10.293, 4.861, 5.427], [6.31, 9.516, 3.85]], "O": [[7.752, 3.51, 5.064], [1.428, 5.004, 1.608], [5.937, 2.945, 1.236], [4.407, 5.791, 2.915], [5.648, 1.726, 4.881], [10.322, 6.742, 3.186], [4.108, 9.759, 8.756], [1.057, 7.493, 1.341], [6.162, 5.551, 0.606], [7.735, 10.156, 2.051], [5.297, 10.482, 1.222], [6.359, 6.598, 8.819], [10.384, 6.372, 8.946], [7.97, 2.085, 8.194], [6.066, 0.865, 9.246]], "Si": [[2.705, 5.235, 0.264], [2.599, 1.516, 3.587], [1.165, 3.22, 1.74], [4.504, 7.101, 1.876], [3.376, 6.521, 4.013], [9.406, 2.75, 2.936], [4.52, 0.56, 8.858], [5.564, 4.132, 0.146], [0.949, 6.377, 2.537], [9.186, 3.149, 8.027], [7.935, 10.127, 3.731], [2.593, 10.036, 5.474], [1.182, 6.532, 8.697], [0.551, 6.27, 5.541], [2.953, 8.734, 8.187], [2.231, 7.982, 0.26], [2.707, 2.398, 7.085], [1.119, 3.558, 9.478], [3.134, 2.594, 10.27], [8.83, 7.326, 3.398], [10.655, 9.117, 4.816], [7.135, 6.898, 0.694], [3.73, 0.026, 0.972], [6.717, 5.034, 8.247], [6.971, 2.204, 9.439], [9.711, 1.141, 5.543], [0.24, 3.294, 5.599], [6.231, 9.5, 2.098], [7.198, 2.081, 4.408], [9.455, 3.117, 0.15], [2.631, 9.387, 2.767], [8.743, 4.804, 4.604], [4.528, 0.836, 5.694], [9.122, 5.749, 9.71], [7.358, 6.901, 6.106], [5.024, 6.796, 6.557]]}}, "structure_relaxed_by_dft": {"cubic_cell_side_angstrom": 10.751, "positions_angstrom": {"B": [[5.539, 9.051, 5.008], [7.569, 7.275, 8.714], [2.895, 6.531, 6.718], [8.844, 5.284, 1.77], [7.187, 2.385, 1.396], [9.635, 8.127, 7.162], [0.436, 9.783, 7.112]], "N": [[10.273, 9.1, 7.879], [3.193, 0.329, 2.629], [3.407, 6.733, 0.569], [2.431, 2.764, 8.652], [2.679, 9.421, 1.002], [9.062, 4.449, 2.933], [8.13, 0.683, 4.864], [6.053, 3.71, 9.28], [1.577, 9.374, 4.16], [8.393, 4.694, 8.393], [3.754, 6.161, 5.598], [7.938, 2.253, 0.124], [6.272, 5.557, 6.631], [9.933, 2.426, 6.688], [8.239, 6.617, 1.935], [3.73, 1.044, 10.343], [4.369, 9.875, 5.434], [1.686, 5.202, 9.631], [9.2, 8.985, 3.811], [2.078, 2.934, 3.048], [10.298, 2.235, 4.282], [10.399, 7.708, 5.788], [1.536, 6.286, 6.982], [3.677, 8.016, 3.109], [10.639, 10.507, 5.84], [4.175, 1.385, 7.319], [1.643, 2.867, 0.181], [1.7, 6.23, 4.058], [1.79, 3.348, 6.124], [3.876, 4.019, 0.153], [8.094, 6.398, 4.658], [10.32, 2.596, 1.52], [1.869, 7.991, 9.355], [9.174, 4.823, 0.411], [10.248, 3.096, 9.349], [7.719, 2.159, 2.723], [8.253, 7.516, 7.439], [2.829, 1.054, 5.216], [3.763, 7.323, 7.609], [8.147, 7.152, 10.056], [5.93, 7.932, 1.377], [1.953, 9.63, 7.047], [6.002, 7.956, 5.8], [10.262, 4.86, 5.409], [6.306, 9.482, 3.837]], "O": [[7.724, 3.521, 5.041], [1.417, 5.004, 1.593], [5.921, 2.907, 1.211], [4.406, 5.751, 2.896], [5.634, 1.727, 4.861], [10.31, 6.735, 3.202], [4.118, 9.726, 8.762], [1.043, 7.487, 1.339], [6.152, 5.529, 0.625], [7.726, 10.15, 2.042], [5.289, 10.48, 1.231], [6.324, 6.567, 8.8], [10.351, 6.341, 8.903], [7.934, 2.079, 8.156], [6.067, 0.829, 9.246]], "Si": [[2.697, 5.23, 0.248], [2.594, 1.538, 3.6], [1.167, 3.214, 1.729], [4.501, 7.077, 1.868], [3.388, 6.472, 4.013], [9.395, 2.742, 2.921], [4.519, 0.55, 8.854], [5.551, 4.117, 0.147], [0.948, 6.372, 2.536], [9.158, 3.138, 8.005], [7.926, 10.117, 3.723], [2.578, 10.03, 5.49], [1.167, 6.533, 8.671], [0.545, 6.264, 5.518], [2.949, 8.716, 8.192], [2.22, 7.978, 0.269], [2.704, 2.372, 7.045], [1.119, 3.549, 9.438], [3.133, 2.596, 10.239], [8.82, 7.328, 3.384], [10.638, 9.105, 4.811], [7.121, 6.884, 0.698], [3.721, 0.04, 0.987], [6.687, 5.007, 8.223], [6.955, 2.183, 9.421], [9.692, 1.139, 5.532], [0.233, 3.298, 5.587], [6.223, 9.485, 2.09], [7.184, 2.089, 4.39], [9.441, 3.106, 0.135], [2.657, 9.364, 2.787], [8.723, 4.806, 4.579], [4.531, 0.832, 5.689], [9.091, 5.737, 9.681], [7.344, 6.889, 6.087], [5.016, 6.782, 6.559]]}}, "run_times": ["melt and quench on the learned potential PET-MAD-S 1.6, 6 runs (101 to 103 atoms): 6,963 to 10,340 s each on 4 vCPUs (AMD EPYC).", "r²SCAN+rVV10 relaxation in VASP, 6 runs (101 to 103 atoms): 222 to 367 s each on 16 vCPUs (AMD EPYC, Intel Xeon).", "r²SCAN response to a field in VASP, 4 runs (101 to 103 atoms): 646 to 975 s each on 16 vCPUs (AMD EPYC).", "r²SCAN+rVV10 force constants in VASP, 4 runs (101 to 103 atoms): 322 to 712 s each on 16 vCPUs (AMD EPYC, Intel Xeon).", "r²SCAN+rVV10 elastic constants in VASP, 6 runs (101 to 103 atoms): 466 to 764 s each on 16 vCPUs (AMD EPYC, Intel Xeon).", "HSE06 levels in VASP, 4 runs (101 to 103 atoms): 82 to 174 s each on 16 vCPUs (AMD EPYC).", "r²SCAN optical spectrum in VASP, 4 runs (101 to 103 atoms): 489 to 578 s each on 16 vCPUs (AMD EPYC)."]}